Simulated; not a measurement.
{"formula": "In3CrF6", "space_group": "R-3", "property": "surface energy and band edges", "of": {"face": "(0 1 -1 2)", "termination": "In, with F at 0.61 Å beneath it as cut"}, "method": {"name": "r²SCAN+U (U = 1 eV on Cr) on a slab, with HSE06 for the band edges that are marked so", "program": "dft", "known_error": "Magnets with a gap are untested, and on ten faces of other crystals ionisation energies were on average 0.8 eV too low in r²SCAN and 0.4 eV off in HSE06, and up to 1.7 and 1.1 too low. No slab in those tests had a U."}, "notes": ["The slab was started in the crystal's magnetic order, and no other was tried at the face.", "The moments are sizes, for each element's outermost atoms, however deep those lie. Each is within a sphere whose radius is about 0.4 of its atom's shortest bond, so a change in that bond at the face changes the value by that alone.", "With a U, the d or f electrons at a face may have several states, and no other was sought.", "The slab is bare and stoichiometric. A learned potential (PET-OMat) chose its cut and starting positions, from which r²SCAN+U relaxed it, with its middle held. A reconstruction may have been missed.", "The remaining notes are on the crystal's structure and ground state.", "In our tests on five chlorides and bromides, the gap in r²SCAN with a U was up to 1.5 eV too narrow. We have tested no fluoride, whose gap may be several eV too narrow.", "r²SCAN+U can choose the wrong magnetic order, or give one to a crystal that really has none."], "caution": "Some of these results are doubtful; see the notes after them.", "values": {"surface_energy_J_per_m2": 0.15, "ionisation_energy_eV": 4.84, "electron_affinity_eV": 3.32, "ionisation_energy_hse06_eV": 4.96, "electron_affinity_hse06_eV": 2.84, "gap_at_face_eV": 1.51, "tensile_surface_stress_averaged_over_directions_N_per_m": 0.3, "outer_atoms_move_out_from_slab_middle_A": {"In": -0.35}, "moment_within_spheres_of_topmost_atoms_μB": {"Cr": 2.39}, "their_moment_within_spheres_in_the_crystal_μB": {"Cr": 2.42}}, "structure": {"cell": {"a": 8.914, "c": 14.353}, "sites": [["In", "18f", 0.0294, 0.2395, 0.2502], ["Cr", "3a", 0, 0, 0], ["Cr", "3b", 0, 0, 0.5], ["F", "18f", 0.0898, 0.2071, 0.5738], ["F", "18f", 0.0991, 0.8951, 0.9223]], "relaxed_in": "r²SCAN+U (U = 1 eV on Cr)", "starting_structure": "a calculated one from the Alexandria database", "slab": {"atoms": 60, "thickness_A": 15.8, "surface_cell": {"a": 7.03, "b": 8.91, "gamma": 90.0}}}, "ground_state": {"method": "r²SCAN+U", "program": "dft", "energy_above_hull_meV_per_atom": 20, "magnetic_order": "ferromagnetic", "kind_of_order_is_decided_in_this_method": false}, "notes_on_the_results": {"notes": ["The face is weakly bound and r²SCAN+U lacks long-range dispersion forces, so its surface energy may be too low.", "The cut breaks 3.2 In–F (2.30 Å) bonds per nm², besides 9.6 In–F (2.74 to 2.85 Å) contacts, for the two new faces together.", "Another cut of this face, which the learned potential puts about as low or lower, wasn't calculated to the end or failed a check.", "The remaining notes are on the crystal's structure and ground state.", "The magnetic order is undecided, since the lowest states are too close to rank with confidence.", "The gap depends on the order: in r²SCAN+U and on the same k-points, another state, with opposed spins and no net moment, has a gap that is 0.18 eV wider."]}, "run_times": {"this_property": ["The learned potential PET-OMat, first guess at the structure, which DFT may not use (20 atoms): 8 s on 4 vCPUs (AMD EPYC).", "The learned potential PET-OMat, screening and relaxations of candidate slabs, 4 runs: from 2.0 min (at most 96 atoms, 1 face) to 8.5 min (at most 96 atoms, 13 faces) on 16 vCPUs (AMD EPYC), summing to 19 min.", "r²SCAN+U relaxation in a fixed cell, 10 runs (spin-polarised, cell with vacuum): from 50 s (40 atoms, 6 k-points, 7 steps) to 5.5 min (120 atoms, 4 k-points, 11 steps) on 16 vCPUs, summing to 26 min.", "r²SCAN+U single point, 14 runs (spin-polarised): from 14 s (40 atoms, 4 k-points, cell with vacuum) to 3.0 min (120 atoms, 4 k-points, cell with vacuum) on 16 vCPUs, summing to 14 min.", "r²SCAN+U single point, 2 runs (20 atoms, spin-polarised): 21 s (36 k-points) and 56 s (45 k-points) on 4 vCPUs.", "r²SCAN+U single point with band energies, 4 runs (spin-polarised, cell with vacuum): from 3.1 min (100 atoms, 6 k-points, bands at 17 k-points) to 5.5 min (120 atoms, 4 k-points, bands at 14 k-points) on 16 vCPUs, summing to 18 min.", "r²SCAN+U single point with band energies (20 atoms, 3×3×3 k-mesh, bands at 1 k-point, spin-polarised): 10 s on 4 vCPUs (AMD EPYC).", "HSE06 single point with band energies (20 atoms, 3×3×3 k-mesh, bands at 4 k-points, spin-polarised): 51 s on 16 vCPUs (AMD EPYC).", "HSE06 single point, 3 runs (4 k-points, spin-polarised, cell with vacuum): from 3.0 min (60 atoms) to 18 min (80 atoms) on 16 vCPUs, summing to 25 min.", "Together these used 27 vCPU-hours.", "These runs were for 6 cuts of its faces together."]}}